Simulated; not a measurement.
{"formula": "BaNiPdAs2", "space_group": "I-4m2", "property": "band gap", "method": {"name": "HSE06, without phonons or spin–orbit coupling", "program": "dft", "known_error": "In our tests HSE06 closed several narrow gaps, of up to 0.3 eV, and an optical one of 0.75 eV. A zero can also be false where the real crystal has a lower symmetry."}, "structure": {"cell": {"a": 4.264, "c": 11.798}, "sites": [["Ba", "2a", 0, 0, 0], ["Ni", "2c", 0, 0.5, 0.25], ["Pd", "2d", 0, 0.5, 0.75], ["As", "4e", 0, 0, 0.3498]], "relaxed_in": "r²SCAN", "starting_structure": "a calculated one from the Alexandria database"}, "values": {"band_gap_eV": 0.0}, "ground_state": {"method": "r²SCAN", "program": "dft", "energy_above_hull_meV_per_atom": 57, "band_gap_eV": 0.0, "magnetic_order": "none"}, "run_times": {"this_property": ["HSE06 single point with band energies (5 atoms, 147 k-points, bands at 8 k-points): 18 s on 16 vCPUs (Intel Xeon)."]}}